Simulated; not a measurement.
{"formula": "Ca5MgTe6", "space_group": "C2/m", "property": "point defect", "of": {"defect": "Ca on Mg's site"}, "method": {"name": "DD-RSH-CAM supercell at one k-point, with the atoms held where r²SCAN+rVV10 left them after a search in PBEsol, and corrected for its size", "program": "VASP 6.6.1, with our DFT code for the band gap and the permittivities, and pydefect 0.10.1 for the correction"}, "notes": ["Charges from +2 to −2 were calculated, in a supercell of 48 atoms whose images lie 11.8 Å apart. There, at one mean-value k-point, away from Γ, VASP relaxed 15 defect structures with PBEsol, and then, with r²SCAN+rVV10, the best at each charge that the defect held. A relaxation stops, often at its first step in the second functional, once it is predicted to gain under 4 meV more in the first or 8 meV in the second, and that gain is counted. One that runs out of steps may have up to 50 meV left. The size correction (after Kumagai and Oba) uses a static permittivity of 13.2 to 13.5 by axis.", "An electron that might trap itself beside it wasn't sought. Only the nearest neighbours are listed, so longer bonds may be left out.", "The remaining notes are on the crystal's structure and ground state.", "The gap in r²SCAN+rVV10 is typically 20 to 30% too narrow, by our tests.", "With spin–orbit coupling a gap in r²SCAN+rVV10 is usually too narrow, so it needn't be nearer the real one than the gap without."], "values": {"host_band_gap_eV": 2.78, "stable_charges": [0], "transition_levels": []}, "structure": {"cell": {"a": 7.693, "b": 13.328, "c": 7.691, "beta": 109.49}, "sites": [["Ca", "2a", 0, 0, 0], ["Ca", "4g", 0, 0.3307, 0], ["Ca", "4h", 0, 0.166, 0.5], ["Mg", "2d", 0, 0.5, 0.5], ["Te", "4i", 0.2592, 0, 0.7438], ["Te", "8j", 0.2425, 0.3384, 0.7435]], "relaxed_in": "r²SCAN+rVV10", "starting_structure": "a calculated one from the Alexandria database"}, "ground_state": {"method": "r²SCAN+rVV10", "program": "our DFT code", "energy_above_hull_meV_per_atom": 21, "magnetic_order": "none"}, "repeats": [{"of": "the study of a defect in DD-RSH-CAM", "report": ["Our DFT code repeated one DD-RSH-CAM run for each charge that counts, on the structure that was picked from VASP's runs, with its own PAW files. Counting from the valence-band top, it has no level in the gap. VASP's values are in brackets. The gap, the step from the supercell's k-point to the true valence-band top and the permittivity weren't repeated. Our DFT code's orbitals weren't examined, so VASP's runs decide which states count.", "VASP finds no donor level, and the states that our DFT code repeated give none. VASP finds no acceptor level, and the states that our DFT code repeated give none."], "run_times": {"this_calculation": ["Our DFT code, DD-RSH-CAM single point, 2 runs (48 atoms, 1 k-point): 11 to 13 min each on 16 vCPUs (Intel Xeon).", "Our DFT code, r²SCAN+rVV10 single point with band energies (12 atoms, 4×4×4 k-mesh, bands at 26 k-points): 16 s on 16 vCPUs (Intel Xeon).", "Together these used 6.6 vCPU-hours."]}}], "notes_on_the_results": {"notes": ["VASP then ran DD-RSH-CAM on one of the defect's structures and on the perfect cell, with the atoms held. Those are the states that were stable in r²SCAN or might become so, and the hybrid hasn't tested any other charge. The valence-band top is the perfect cell's highest level, moved by r²SCAN's step from its k-point to the true top, and the gap of 2.8 eV is DD-RSH-CAM's by our DFT code. These values leave out spin–orbit coupling, which narrows the ground state's gap by 0.27 eV. DD-RSH-CAM's share of exact exchange falls from 100% at short range to 16% at long range, which is the inverse of the crystal's electronic permittivity, and is half way between at 0.4 Å.", "The defect is neutral at every Fermi level, with no level found in the gap. No positive state was found to be stable in the gap. No negative state was found to be stable in the gap.", "Counting from the valence-band top, the study from r²SCAN+rVV10's energies, in HSE06's gap of 2.4 eV, has no level in the gap.", "At a charge of 0, it has 6 Te at 3.14 Å, where Mg had 6 Te at 3.05 Å."], "on_the_method": {"known_error": "This sort of defect wasn't checked systematically, but donors' levels deeper than 0.1 eV were 0.4 eV from measured ones on average, and anion vacancies' 0.2 eV."}}, "run_times": {"this_property": ["Our DFT code, r²SCAN DFPT permittivity and Born charges with their ground state (12 atoms, 36 k-points, further k-points of its own for the field's response): 39 s on 16 vCPUs (AMD EPYC).", "Our DFT code, RPA@r²SCAN dielectric matrix at one q-point with its ground state (12 atoms, 1 k-point, 1,551 empty bands, 150 eV screening cutoff): 54 s on 16 vCPUs (Intel Xeon).", "Our DFT code, DD-RSH-CAM single point (12 atoms, 3×3×3 k-mesh): 1.9 min on 16 vCPUs (Intel Xeon).", "Our DFT code, DD-RSH-CAM's screened stand-in single point with band energies, 2 runs (12 atoms, 3×3×3 k-mesh): 2.5 min (bands at 3 k-points) and 3.1 min (bands at 1 k-point) on 16 vCPUs (Intel Xeon).", "Our DFT code, r²SCAN single point, 2 runs (12 atoms): 12 s (3×3×3 k-mesh) and 20 s (5×5×5 k-mesh) on 4 vCPUs (AMD EPYC).", "Our DFT code, r²SCAN single point with band energies (12 atoms, 3×3×3 k-mesh, bands at 73 k-points): 13 s on 16 vCPUs (AMD EPYC).", "Our DFT code, r²SCAN single point with band energies, 2 runs (12 atoms, 3×3×3 k-mesh): 17 s (bands at 23 k-points) and 18 s (bands at 32 k-points) on 4 vCPUs (AMD EPYC).", "Our DFT code, HSE06 single point with band energies, 2 runs (12 atoms, 3×3×3 k-mesh): 82 s (bands at 1 k-point) and 2.7 min (bands at 3 k-points) on 16 vCPUs (AMD EPYC).", "Our DFT code, r²SCAN single point with band energies (12 atoms, 4×4×4 k-mesh, bands at 4 k-points): 11 s on 4 vCPUs (AMD EPYC).", "Our DFT code, r²SCAN DFPT Γ-point phonons, permittivity and Born charges with their ground state (12 atoms, 36 k-points, further k-points of its own for the field's response): 73 s on 16 vCPUs (AMD EPYC).", "pydefect, finite-size charge corrections, 13 runs: 2 to 3 s each on 4 vCPUs (AMD EPYC), summing to 27 s.", "Its runs, timed or not, include those on the perfect crystal, and the semilocal search for the defect's structures."]}}